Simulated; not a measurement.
{"material": "an amorphous solid of 69.4% SiO₂, 10.8% B₂O₃, 3.1% BaO, 10.4% Na₂O, 6.3% K₂O by moles", "nominal_atomic_percent": {"B": 6.78, "Ba": 0.97, "K": 3.96, "Na": 6.56, "O": 59.96, "Si": 21.78}, "how_its_cells_were_made": "The learned potential PET-MAD-S 1.6 cooled 6 melts of about 101 atoms (starting temperature 4000 to 4500 K) at 110 to 120 K/ps, with its pressure corrected to DFT's, to 45% of their starting temperature, and then to 300 K in a few ps. VASP, in r²SCAN+rVV10 without spin, then relaxed each glass's atoms and volume at 0 K. Springs kept the hot anions from pairing. So fast a quench leaves more disorder than a real glass has, and the composition may really crystallise or unmix.", "cell": "Number 2 of 6. One cell's values scatter about the glass's.", "atoms_in_the_cell": {"B": 7, "Ba": 1, "K": 4, "Na": 7, "O": 61, "Si": 22}, "structure": {"method": "A learned potential's quench, last relaxed in r²SCAN+rVV10 by our DFT code.", "cubic_cell_side_angstrom": 11.453, "positions_angstrom": {"B": [[6.4, 10.81, 9.13], [2.44, 1.33, 10.04], [3.04, 2.88, 3.82], [11.03, 1.59, 2.77], [2.14, 10.38, 9.67], [8.91, 2.04, 11.32], [4.92, 0.15, 6.21]], "Ba": [[8.89, 1.41, 8.25]], "K": [[8.83, 10.44, 4.55], [3.18, 8.39, 0.69], [9.39, 6.07, 9.98], [6.19, 4.13, 4.46]], "Na": [[6.58, 8.19, 10.76], [2.38, 0.33, 1.31], [10.86, 7.85, 1.73], [4.47, 5.14, 11.12], [4.19, 8.54, 8.47], [6.22, 6.48, 1.71], [9.87, 10.73, 0.44]], "O": [[11.43, 4.11, 0.38], [5.36, 0.8, 5.1], [2.15, 0.09, 6.18], [2.29, 8.98, 5.29], [8.48, 1.61, 5.77], [10.28, 5.3, 2.45], [3.57, 6.91, 9.92], [2.79, 10.43, 8.45], [1.45, 9.71, 2.06], [0.16, 3.82, 9.3], [3.95, 5.97, 1.74], [9.71, 1.24, 10.65], [1.4, 3.61, 6.94], [11.43, 2.9, 2.66], [10.76, 5.2, 7.26], [6.32, 9.33, 4.17], [11.13, 8.0, 8.64], [0.28, 0.6, 2.19], [9.51, 5.94, 4.94], [10.52, 8.7, 11.13], [3.69, 1.76, 3.32], [10.23, 9.83, 2.53], [6.93, 8.51, 6.62], [1.91, 2.69, 4.55], [9.96, 1.29, 3.57], [0.44, 10.67, 4.39], [6.63, 3.61, 1.22], [8.45, 3.29, 10.77], [4.92, 11.01, 2.7], [7.52, 10.52, 8.28], [0.51, 5.02, 4.97], [6.9, 5.61, 10.99], [7.67, 5.79, 3.1], [8.86, 3.63, 4.02], [9.36, 9.16, 7.05], [6.39, 1.71, 3.0], [5.96, 8.79, 1.49], [3.55, 4.11, 3.58], [3.86, 1.59, 10.21], [2.28, 4.69, 10.6], [2.09, 1.44, 8.62], [11.24, 7.48, 6.06], [5.03, 10.25, 6.34], [3.97, 8.72, 3.23], [4.6, 7.81, 5.57], [2.15, 11.41, 10.53], [1.63, 2.18, 10.91], [5.58, 9.92, 9.6], [6.38, 0.77, 9.38], [1.46, 5.09, 2.31], [8.35, 1.64, 1.11], [0.91, 6.87, 10.63], [2.73, 6.59, 4.08], [5.82, 1.23, 0.47], [7.96, 7.91, 9.02], [0.38, 9.86, 6.89], [5.91, 3.23, 10.2], [10.87, 2.68, 5.55], [1.55, 9.22, 10.01], [4.33, 0.86, 7.22], [1.67, 5.81, 8.33]], "Si": [[0.82, 3.48, 5.44], [0.66, 4.61, 7.98], [5.42, 1.66, 10.38], [5.76, 8.96, 5.65], [2.19, 6.17, 9.86], [2.82, 0.41, 7.64], [9.02, 5.2, 3.56], [10.86, 5.94, 5.79], [0.23, 10.43, 2.75], [9.47, 2.31, 4.76], [2.96, 5.5, 2.85], [1.03, 3.63, 10.68], [0.22, 8.29, 10.16], [1.34, 10.25, 5.64], [6.82, 2.02, 1.47], [5.38, 9.42, 2.79], [7.93, 8.94, 7.87], [7.02, 4.06, 11.12], [3.33, 8.01, 4.52], [0.07, 4.36, 1.98], [10.88, 8.6, 7.18], [5.07, 0.91, 3.52]]}}, "density": {"method": "The volume that VASP's r²SCAN+rVV10 gave after the learned potential's quench.", "known_error": "It was 4% from the measured density (root mean square) in 45 oxide glasses and dense films.", "g_per_cm3": 2.35}, "thermal_conductivity": {"method": "Calculated by the harmonic theory of Allen and Feldman, in r²SCAN+rVV10 without spin, by our plane-wave PAW DFT code. That relaxed the cell's atoms again at its volume, to 0.003 eV/Å, and found its force constants by perturbation theory, at 500 eV and Γ. They were interpolated to 4×4×4 wavevectors, with the long-ranged forces of the Born charges. A mode's diffusivity sums its couplings to the others by the heat flux, and we gave that sum's delta function a Gaussian's standard deviation of 1.3 meV, which is four spacings of the lower half of the modes. The modes have Bose–Einstein statistics, and the structure is frozen at every temperature. Anharmonicity, the long free paths of sound waves, any electrons' heat and a film's interfaces are left out.", "known_error": "It usually reads low, and it failed its check on films. For about 55 bulk oxide glasses at room temperature, it gave a median 0.8 of the measured value, and 0.65 to 1.1 for eight in ten. About a quarter of those were measured as diffusivities, which we multiplied by our own heat capacities. For 19 oxide and nitride films the median was 0.8 too, but that range was 0.5 to 1.6, and it predicted the changes between one laboratory's films no better than assuming none. In–Zn and In–Ga–Zn oxides read 0.45 to 0.75, and no oxide of Hf or Zr could be checked. Other temperatures are nearly unchecked, and the cold values can be much lower still, as Si₃N₄'s was at 100 K.", "cautions": ["Some of these results are doubtful; see the notes after them."], "at_300_k_w_per_m_k": 0.617, "along_x_y_and_z_at_300_k_w_per_m_k": [0.52, 0.656, 0.675], "by_temperature_w_per_m_k": {"100 K": 0.357, "150 K": 0.46, "200 K": 0.529, "250 K": 0.579, "300 K": 0.617, "400 K": 0.671, "500 K": 0.705, "600 K": 0.729}, "notes_on_the_results": {"cautions": ["In this cell, some interpolated modes away from Γ are imaginary, and are left out."]}}, "dielectric_response": {"method": "Perturbation theory in r²SCAN+rVV10 by our DFT code, on a shifted 2×2×2 mesh, with the ions' part from the harmonic modes at Γ. One soft mode can dominate that part in a cell.", "known_error": "These weren't themselves checked against measurements. In 356 oxide cells both constants were a median 2% above those of a method in VASP, whose static constant erred by about 25% against measured oxides. That one was 1.6 to 1.8 times too high for five of nine films with much La or Zr, and only 0.4 to 0.6 of the four highest measured constants, those of Nb₂O₅, SrTa₂O₆, LaLuO₃ and a bismuth borate.", "electronic_dielectric_constant": 2.2, "static_dielectric_constant": 5.95, "mean_born_charges_e": {"B": 2.15, "Ba": 2.52, "K": 1.17, "Na": 1.08, "O": -1.58, "Si": 3.04}}, "run_times": ["r²SCAN+rVV10 relaxation, perturbation theory with a field and Allen–Feldman sums in our DFT code (102 atoms): 606 s on 16 vCPUs (AMD EPYC)."]}